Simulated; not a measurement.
{"formula": "Fr2DyAgF6", "space_group": "Fm-3m", "property": "refractive index and optical absorption", "method": {"name": "r²SCAN by independent particles, moved to HSE06's gap, without excitons, local fields, phonons or spin–orbit coupling", "program": "our DFT code", "known_error": "We have no test with 4f electrons held in the core, and in our tests on 54 other crystals with direct gaps over 1.2 eV, it missed the refractive index measured below the gap by 3% on average."}, "notes": ["The 4f electrons of Dy are held in the core, so every transition from or to them is missing, and the real crystal can absorb light below these onsets.", "The onsets rest on HSE06's gap, which is too narrow in such halides, and leave out excitons, which lower a real edge and so take back part of that error. In our tests on five, that gap lay from 1.5 eV under the measured edge of absorption to 0.3 above it.", "The remaining notes are on the crystal's structure and ground state.", "Nearly all the compounds of Fr from which the hull is built are copies of like elements' compounds, so a missing competing phase is likelier than usual.", "Dy is calculated as trivalent, with its 4f electrons held in the core, so their moment and levels are left out. Its PAW file is pslibrary's, regenerated with an added f projector that was set by agreement with VASP.", "r²SCAN puts Cu's and Ag's filled d levels too high, so such a compound's gap is typically 1 to 2 eV too narrow, and can close.", "The ground state's values with spin–orbit coupling are our DFT code's without it, plus the changes that VASP finds in r²SCAN, since our DFT code can't add it with our PAW files that hold 4f electrons in the core."], "caution": "Some of these results are doubtful; see the notes after them.", "values": {"refractive_index_at_long_wavelengths": 1.58, "electronic_permittivity": 2.49, "refractive_index_at_589_nm": 1.59, "abbe_number": 77, "onset_of_direct_absorption_at_1_per_μm_eV": 6.31, "onset_above_band_gap_eV": 1.21, "onset_of_direct_absorption_at_10_per_μm_eV": 7.91, "direct_absorption_at_589_nm_per_μm": 0, "efficiency_of_an_ideal_solar_cell_0.5_μm_thick_by_direct_absorption_percent": 0.0}, "structure": {"cell": {"a": 9.291}, "sites": [["Fr", "8c", 0.25, 0.25, 0.25], ["Ag", "4a", 0, 0, 0], ["Dy", "4b", 0.5, 0.5, 0.5], ["F", "24e", 0.2662, 0, 0]], "relaxed_in": "r²SCAN", "starting_structure": "a guess, made by putting other elements into another crystal's structure, with its cell estimated from like compounds, by learned potentials and a fit to DFT's volumes"}, "ground_state": {"method": "r²SCAN", "program": "our DFT code", "energy_above_hull_meV_per_atom": 0, "magnetic_order_without_4f_moments": "none"}, "notes_on_the_results": {"notes": ["Every transition is moved up by 1.44 eV, which makes the least direct gap 5.38 eV, as in HSE06. The band gap in HSE06 is 5.10 eV, and without phonons nothing is absorbed between the two.", "The transition across r²SCAN's least direct gap, at Γ, is forbidden or nearly so: its Kane energy 2|p|²/m is under 0.01 eV. The first transition at that point whose mean Kane energy is 1 eV or more lies 2.42 eV higher.", "Direct absorption that is under 1 per μm, but can still matter in a thick piece, begins at the least direct gap of 5.38 eV.", "Up to 12 eV, the mean ε₂, smoothed by 0.1 eV, has peaks of 0.13 at 6.5 eV, 1.9 at 9.1 eV and 4.1 at 11.3 eV.", "Spin–orbit coupling, which is left out, narrows the least direct gap by an estimated 0.09 eV, and may move the onsets by as much."]}, "run_times": {"this_property": ["Our DFT code, HSE06 single point with band energies (10 atoms, 3×3×3 k-mesh, bands at 4 k-points): 2.7 min on 16 vCPUs (Intel Xeon).", "Our DFT code, r²SCAN single point with independent-particle optics, 2 runs (10 atoms, 5×5×5 k-mesh): 19 s (1 k-point for the optics, 26 empty bands) and 96 s (45 empty bands, k·p interpolation between the k-points) on 4 vCPUs (Intel Xeon).", "Together these used 51 vCPU-minutes."]}}